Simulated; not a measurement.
{"formula": "TmCoIn5", "space_group": "P4/mmm", "property": "electric field gradients and quadrupole couplings", "method": {"name": "r²SCAN", "program": "our DFT code", "known_error": "In our tests on 74 crystals, 83 quadrupole couplings of various elements lay typically 10% from the measured ones, and within 25% four times in five, though small ones can be far off."}, "notes": ["The gradients are for atoms at rest. Vzz is the tensor's principal value of largest size. A coupling is the size of eQVzz/h, for the isotope's tabulated quadrupole moment Q (Stone, IAEA, INDC(NDS)-0833, 2021). A site's number counts its element's sites in the structure's order.", "Spin–orbit coupling is left out, which can move the gradients at and beside In. In our tests it moved some heavy elements' by next to nothing, and Bi's in Bi₂Se₃ by over half.", "In our tests on five metals of lanthanides with 4f in the core, each relaxed in both codes, our DFT code's and VASP's gradients at atoms other than the lanthanide and Pt differed by up to a quarter, and small ones and their asymmetries by more.", "Any hyperfine field from the 4f moments of Tm is left out.", "The remaining notes are on the crystal's structure and ground state.", "Tm is calculated as trivalent, with its 4f electrons held in the core, so their moment and levels are left out. Its PAW file is pslibrary's, regenerated with an added f projector that was set by agreement with VASP.", "r²SCAN puts the magnetic metals Cr, Fe and Co too low in energy beside many of their compounds, so one that has been made can seem unstable, most of all where that element is among its competing phases."], "caution": "Some of these results are doubtful; see the notes after them.", "structure": {"cell": {"a": 4.525, "c": 7.393}, "sites": [["Tm", "1a", 0, 0, 0], ["Co", "1b", 0, 0, 0.5], ["In", "1c", 0.5, 0.5, 0], ["In", "4i", 0, 0.5, 0.3058]], "relaxed_in": "r²SCAN", "starting_structure": "a calculated one from the Materials Project"}, "values": {"sites": {"Tm": {"Vzz_1e21_V_per_m2": null}, "Co": {"Vzz_1e21_V_per_m2": null}, "In1": {"Vzz_1e21_V_per_m2": 9.88, "asymmetry": 0.0, "Vzz_axis": "along c", "isotope": "115In", "quadrupole_coupling_size_MHz": 184, "highest_NQR_line_MHz": 30.7}, "In2": {"Vzz_1e21_V_per_m2": 19.2, "asymmetry": 0.47, "Vzz_axis": "at right angles to c", "isotope": "115In", "quadrupole_coupling_size_MHz": 359, "highest_NQR_line_MHz": 58.7}}}, "ground_state": {"method": "r²SCAN", "program": "our DFT code", "energy_above_hull_meV_per_atom": 1, "magnetic_order_without_4f_moments": "none"}, "notes_on_the_results": {"notes": ["In 10²¹ V/m², Vzz comes out as −0.28 (asymmetry 0.00) at Tm. That isn't given as a value, since the 4f electrons are frozen as a round shell, which leaves out their own gradient.", "In 10²¹ V/m², Vzz comes out as +0.33 (asymmetry 0.00) at Co. That isn't given as a value, since it changes much with the k-points.", "By Löwdin's projections, In1's p orbital along the axis of Vzz holds 0.62 electrons, and the two across it 0.75 each on average; In2's p orbital along the axis of Vzz holds 0.53 electrons, and the two across it 0.77 each on average. These counts move charge from anions to cations, so they compare only between sites with like neighbours, and to about 0.03 electron. In our tests such counts followed large changes of a gradient, but not always those of about 10%."]}, "run_times": {"this_property": ["Our DFT code, r²SCAN single point with electric field gradients (7 atoms, 2,592 k-points): 12 s on 16 vCPUs (AMD EPYC).", "Our DFT code, r²SCAN single point with electric field gradients (7 atoms, 1,176 k-points): 39 s on 4 vCPUs (AMD EPYC).", "Our DFT code, r²SCAN single point (7 atoms, 576 k-points): 19 s on 4 vCPUs (AMD EPYC).", "Together these used 7.1 vCPU-minutes."]}}